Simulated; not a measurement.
{"material": "amorphous Ta₆₂La₃₈ oxide", "nominal_atomic_percent": {"La": 12.18, "O": 67.95, "Ta": 19.87}, "how_its_cells_were_made": "The learned potential PET-MAD-S 1.6 cooled 6 melts of about 100 atoms (starting temperature 4200 to 4500 K) at 93 to 98 K/ps, with its pressure corrected to DFT's, to 45% of their starting temperature, and then to 300 K in a few ps. VASP, in r²SCAN+rVV10 without spin, then relaxed each glass's atoms and volume at 0 K. Springs kept the hot anions from pairing. So fast a quench leaves more disorder than a real glass has, and the composition may really crystallise or unmix.", "cell": "Number 1 of 6. One cell's values scatter about the glass's.", "atoms_in_the_cell": {"La": 12, "O": 68, "Ta": 20}, "structure": {"method": "A learned potential's quench, last relaxed in r²SCAN+rVV10 by our DFT code.", "cubic_cell_side_angstrom": 11.28, "positions_angstrom": {"La": [[3.45, 2.55, 7.55], [7.97, 4.23, 3.42], [2.75, 11.19, 4.77], [11.09, 5.6, 1.94], [3.18, 6.82, 7.54], [8.71, 3.56, 10.51], [11.03, 1.75, 6.06], [4.74, 6.06, 2.37], [6.97, 0.79, 7.26], [8.3, 8.07, 7.15], [5.08, 0.99, 10.61], [2.48, 7.88, 11.15]], "O": [[7.35, 5.68, 7.35], [9.57, 3.41, 1.51], [0.07, 7.58, 0.36], [7.43, 8.76, 1.1], [1.08, 0.88, 2.96], [9.47, 8.33, 2.75], [9.71, 5.64, 4.0], [9.86, 6.28, 6.92], [6.7, 9.68, 6.55], [7.64, 10.27, 3.4], [3.85, 0.25, 2.66], [0.55, 1.09, 0.49], [4.93, 5.04, 7.93], [10.85, 2.69, 9.98], [5.64, 8.87, 3.33], [10.31, 10.98, 10.24], [10.24, 8.19, 5.56], [8.48, 2.92, 8.16], [4.46, 9.92, 10.19], [2.6, 0.04, 7.01], [5.26, 6.93, 6.04], [10.05, 2.19, 3.78], [9.54, 5.7, 0.11], [3.41, 3.65, 2.82], [5.0, 7.57, 0.46], [3.52, 8.77, 5.01], [10.14, 10.77, 4.34], [2.19, 10.06, 0.86], [7.36, 7.9, 4.86], [3.04, 7.89, 2.36], [2.16, 2.31, 5.27], [3.88, 4.3, 5.84], [2.31, 8.79, 8.88], [4.81, 0.54, 8.36], [1.26, 9.49, 4.03], [0.87, 4.66, 4.38], [6.82, 4.96, 10.24], [1.96, 3.87, 10.37], [0.41, 7.19, 3.59], [6.82, 1.33, 3.11], [7.07, 8.97, 9.73], [1.36, 6.92, 5.88], [5.78, 2.84, 6.66], [4.49, 4.48, 0.54], [9.53, 8.29, 9.42], [4.64, 3.03, 9.6], [3.78, 6.33, 9.79], [2.18, 0.36, 9.6], [5.16, 10.91, 4.87], [10.58, 4.08, 6.3], [8.73, 10.43, 7.92], [5.89, 4.82, 4.27], [3.14, 5.99, 4.12], [0.84, 6.21, 9.54], [5.76, 10.67, 1.09], [0.93, 3.42, 1.75], [3.21, 1.88, 0.62], [8.46, 1.15, 5.48], [2.17, 5.66, 1.18], [7.87, 4.0, 5.67], [7.18, 6.36, 2.46], [1.91, 4.69, 7.68], [11.04, 0.35, 7.83], [7.47, 0.48, 9.96], [10.03, 4.94, 9.0], [4.38, 9.12, 7.27], [1.07, 2.43, 8.12], [9.4, 0.68, 1.84]], "Ta": [[11.02, 6.0, 5.39], [10.8, 1.98, 1.97], [8.66, 10.28, 9.7], [8.64, 0.62, 3.69], [5.71, 11.0, 3.04], [8.89, 4.51, 7.23], [5.5, 8.72, 5.48], [5.92, 4.67, 6.18], [2.15, 0.47, 1.42], [10.45, 6.85, 10.21], [7.57, 8.14, 2.93], [2.65, 3.86, 0.88], [2.31, 7.7, 4.01], [10.7, 9.01, 4.02], [5.93, 9.05, 11.23], [0.39, 0.95, 9.46], [0.7, 4.21, 9.0], [3.4, 10.26, 8.4], [2.64, 4.01, 4.47], [5.03, 4.88, 9.86]]}}, "density": {"method": "The volume that VASP's r²SCAN+rVV10 gave after the learned potential's quench.", "known_error": "It was 4% from the measured density (root mean square) in 45 oxide glasses and dense films.", "g_per_cm3": 7.37}, "thermal_conductivity": {"method": "Calculated by the harmonic theory of Allen and Feldman, in r²SCAN+rVV10 without spin, by our plane-wave PAW DFT code. That relaxed the cell's atoms again at its volume, to 0.003 eV/Å, and found its force constants by perturbation theory, at 500 eV and Γ. They were interpolated to 4×4×4 wavevectors, with the long-ranged forces of the Born charges. A mode's diffusivity sums its couplings to the others by the heat flux, and we gave that sum's delta function a Gaussian's standard deviation of 1 meV, which is four spacings of the lower half of the modes. The modes have Bose–Einstein statistics, and the structure is frozen at every temperature. Anharmonicity, the long free paths of sound waves, any electrons' heat and a film's interfaces are left out.", "known_error": "It usually reads low, and it failed its check on films. For about 55 bulk oxide glasses at room temperature, it gave a median 0.8 of the measured value, and 0.65 to 1.1 for eight in ten. About a quarter of those were measured as diffusivities, which we multiplied by our own heat capacities. For 19 oxide and nitride films the median was 0.8 too, but that range was 0.5 to 1.6, and it predicted the changes between one laboratory's films no better than assuming none. In–Zn and In–Ga–Zn oxides read 0.45 to 0.75, and no oxide of Hf or Zr could be checked. Other temperatures are nearly unchecked, and the cold values can be much lower still, as Si₃N₄'s was at 100 K.", "at_300_k_w_per_m_k": 0.682, "along_x_y_and_z_at_300_k_w_per_m_k": [0.746, 0.648, 0.651], "by_temperature_w_per_m_k": {"100 K": 0.364, "150 K": 0.488, "200 K": 0.576, "250 K": 0.638, "300 K": 0.682, "400 K": 0.737, "500 K": 0.767, "600 K": 0.786}}, "dielectric_response": {"method": "Perturbation theory in r²SCAN+rVV10 by our DFT code, on a shifted 2×2×2 mesh, with the ions' part from the harmonic modes at Γ. One soft mode can dominate that part in a cell.", "known_error": "These weren't themselves checked against measurements. In 356 oxide cells both constants were a median 2% above those of a method in VASP, whose static constant erred by about 25% against measured oxides. That one was 1.6 to 1.8 times too high for five of nine films with much La or Zr, and only 0.4 to 0.6 of the four highest measured constants, those of Nb₂O₅, SrTa₂O₆, LaLuO₃ and a bismuth borate.", "electronic_dielectric_constant": 4.22, "static_dielectric_constant": 19.6, "mean_born_charges_e": {"La": 4.37, "O": -2.44, "Ta": 5.69}}, "run_times": ["r²SCAN+rVV10 relaxation, perturbation theory with a field and Allen–Feldman sums in our DFT code (100 atoms): 561 s on 16 vCPUs (AMD EPYC)."]}